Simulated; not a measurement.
{"formula": "BaAs2Te4", "space_group": "Fdd2", "property": "electric field gradients and quadrupole couplings", "method": {"name": "r²SCAN+rVV10", "program": "dft", "known_error": "In our tests on 74 crystals, 83 quadrupole couplings of various elements lay typically 10% from the measured ones, and within 25% four times in five, though small ones can be far off."}, "notes": ["The gradients are for atoms at rest. Vzz is the tensor's principal value of largest size. A coupling is the size of eQVzz/h, for the isotope's tabulated quadrupole moment Q (Stone, IAEA, INDC(NDS)-0833, 2021). A site's number counts its element's sites in the structure's order.", "Spin–orbit coupling is left out, which can move the gradients at and beside Te. In our tests it moved some heavy elements' by next to nothing, and Bi's in Bi₂Se₃ by over half."], "caution": "The crystal's structure or ground state is in some doubt; see the notes after the results.", "values": {"sites": {"Ba": {"Vzz_1e21_V_per_m2": -5.9, "asymmetry": 0.62, "isotope": "137Ba", "quadrupole_coupling_size_MHz": 33.7, "highest_NQR_line_MHz": 17.9}, "As": {"Vzz_1e21_V_per_m2": -14.1, "asymmetry": 0.16, "Vzz_axis": "at 51° to its shortest bond (to Te)", "isotope": "75As", "quadrupole_coupling_size_MHz": 106, "highest_NQR_line_MHz": 53.4}, "Te1": {"Vzz_1e21_V_per_m2": -68.8, "asymmetry": 0.37}, "Te2": {"Vzz_1e21_V_per_m2": 66.3, "asymmetry": 0.05}}}, "structure": {"cell": {"a": 12.512, "b": 23.564, "c": 6.306}, "sites": [["Ba", "8a", 0, 0, 0], ["As", "16b", 0.1534, 0.0809, 0.592], ["Te", "16b", 0.0917, 0.1272, 0.2281], ["Te", "16b", 0.0878, 0.2235, 0.7593]], "relaxed_in": "r²SCAN+rVV10", "starting_structure": "a calculated one from the Alexandria database"}, "ground_state": {"method": "r²SCAN+rVV10", "program": "dft", "energy_above_hull_meV_per_atom": 87, "magnetic_order": "none"}, "notes_on_the_results": {"notes": ["By Löwdin's projections, As's p orbital along the axis of Vzz holds 1.22 electrons, and the two across it 0.97 each on average. These counts move charge from anions to cations, so they compare only between sites with like neighbours, and to about 0.03 electron. In our tests such counts followed large changes of a gradient, but not always those of about 10%.", "The remaining notes are on the crystal's structure and ground state.", "The crystal's relaxation moved far from the starting structure.", "In r²SCAN+rVV10, a gap as narrow as this crystal's is often half the real one, or less."]}, "run_times": {"this_property": ["r²SCAN+rVV10 single point with electric field gradients (14 atoms, 96 k-points): 20 s on 16 vCPUs (AMD EPYC).", "r²SCAN+rVV10 single point (14 atoms, 96 k-points): 29 s on 16 vCPUs (AMD EPYC).", "Together these used 13 vCPU-minutes."]}}